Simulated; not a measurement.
{"step": "Ru(C6H6)(chd)* → Ru(cyclo[CCHCHCHCHCH])(chd)* + H*", "covered_by": "Ru*, 36 in the cell, or 22.3 a nm²", "abbreviations": {"chd": "1,3-cyclohexadiene, C6H8", "C6H6": "benzene, C6H6"}, "face": "RuAl(100)", "about": "Part of a network of reactions for the thermal atomic layer deposition of RuAl on itself. The slab was cut from the crystal at rev-vdW-DF2's lattice (a = 2.993 Å), and is 8.8 Å thick, with its lowest 57% of atoms held and Al outermost. In rev-vdW-DF2 it had the lowest surface energy of 8 endings of 5 low-index faces that aren't polar, each in its smallest cell, at chemical potentials midway between those of the film's equilibria with its two neighbouring solids. In rev-vdW-DF2's tests of this slab with Cl, CO and an adatom, a finer k-mesh than the energies' moved an energy of adsorption by up to 0.02 eV (0.9%), a wider cell (where the site was the same) by 0.02 eV (0.9%), and more held layers by 0.02 eV (1.2%), where the percentages are of those energies' mean size.", "method": "Plane-wave PAW DFT in our DFT code. rev-vdW-DF2 made the structures and vibrations, from starts that learned potentials proposed, and r²SCAN+rVV10, optB88-vdW and RPBE are single points on those structures. optB88-vdW is close kin to rev-vdW-DF2, so their agreement shows little. RPBE has no dispersion, so it binds large fragments too weakly, to the slab and to each other. A star marks what is adsorbed. Energies are electronic, with no zero-point energy unless they say so. PET-MAD ran with D3 dispersion. The slab is Al72Ru54, with its lowest 72 atoms held, in a cell of 1.61 nm² by 30 Å, with a dipole correction. Its k-mesh is 2×2 shifted for structures and 3×3 for energies, which are extrapolated from a Gaussian smearing of 0.2 eV. Each energy had a search for lower electronic states. rev-vdW-DF2's also tested for a magnet, and the other methods have spin only where it found one. In a bond or a structure the slab's atoms are marked (s) and the layer's (l), and z is from the slab's highest atom under the layer alone. Atoms count as bonded within 1.22 times the sum of their covalent radii plus 0.1 Å, and hollows of different stacking aren't told apart. Wavenumbers are with the slab held still, so by the reduced mass the stretch of a bond to one of its atoms is too low, by up to about half where that atom is much the lighter. The layer is held still too, so the stretch of a heavy atom's bond to one of its light atoms can be several times too low. The layer serves as the surface. Its atoms stay near their places in the lowest arrangement found in which all touch the slab, and none of the slab's moves by over about 1.8 Å. Each energy is taken against that layer alone. Whatever the equation names is added to the whole layer. Whether such a layer would form, or last at a process's temperature, isn't tested here. Each reactant and product is at its lowest found, in a cell of its own with the whole layer. But Ru(C6H6)(chd)* was sought by landing the free molecule, so a lower form may lie behind a barrier. A path may pass through such a form, and the values still count from the given one.", "the_layer_alone_in_rev-vdW-DF2": {"copies_by_their_bonds": {"Ru to 4 Al and 1 Ru": 18, "Ru to 1 Al": 10, "no bond to the slab": 8}, "contacts_of_bonding_length_between_copies": {"Ru–Ru": 124}}, "search": "The learned potential PET-MAD began 18 scans and 40 guesses with the bonds half made, and refined the lowest. Another search began from a low pose of Ru(C6H6)(chd)* that DFT had relaxed, and DFT also tried pulling that apart. DFT tried only the lowest few paths, and a lower one may exist. Moves between sites are taken to be faster than the step.", "known_errors": ["Against 15 barriers of small molecules on Ru, Rh, Ir and NiAl, derived from measurements (three are those of functionals that match molecular beams, one of them RPBE), the mean absolute error was 0.41 eV (46% of the mean size) in rev-vdW-DF2, 0.50 (55%) in r²SCAN+rVV10, 0.35 (39%) in optB88-vdW and 0.16 (18%) in RPBE. On average rev-vdW-DF2 put the 7 from the gas 0.56 eV (77%) too low, the 5 splittings on the surface 0.29 eV (31%) too low and the 3 recombinations 0.28 eV (22%) too high. In rev-vdW-DF2, 29 differences between them of over 0.2 eV (0.87 on average) were 58% off, and 86% had the right sign. So rev-vdW-DF2 missed our pass mark (0.2 eV and 25%, with differences under 50% off and 85% right in sign). RPBE met it. Trends between faces are barely tested. No measured case had a halogen, a precursor or a large ligand, or was on Mo or a silicide.", "In all 26 whole reactions that were checked against tabulated enthalpies (of metal halides, carbonyls and RuO₄), all four methods put the way from the gaseous precursor to the film too far uphill, by a mean 1.6 to 1.9 eV a molecule (47% to 57% of the mean size). Their spread doesn't show this error, and how it's shared among the steps is unknown.", "That check is of clean faces. Among spectators only two values were checked, water's binding among O on Ru and CO's barrier to burning among O on Rh (with 0.44 of a layer, against the measured 0.5), and the mean absolute error was 0.18 eV (20% of the mean size) in rev-vdW-DF2, 0.33 (37%) in r²SCAN+rVV10, 0.18 (21%) in optB88-vdW and 0.27 (30%) in RPBE. These are too few for a pass.", "A lower arrangement may exist. A fragment that is no step's reactant has seldom had such a start.", "Of 161 random states and tops on covered faces, a search twice as long from another seed found one lower by over 0.1 eV for 29 (18%), by 1.12 eV at most, and only a higher one for 25. It found one for 1 of the 2 that had none.", "In 14 random cases with no spin in the narrower cells, VASP's r²SCAN+rVV10 gave the saddles' heights over their two ends within 0.008 eV of this program's on average (1.0% of their mean size), and 0.04 eV at worst."], "outcome": "The top is a saddle that was converged on DFT's forces, with a negative curvature along its mode. DFT relaxations from its two sides gave the structures before and after it. Those could stop at 0.05 eV/Å, so either may be a shelf and no true minimum.", "top_above_the_reactants_eV": {"covered": {"rev-vdW-DF2": 1.53, "r²SCAN+rVV10": 1.46, "optB88-vdW": 1.54, "RPBE": 1.36, "range": "0.18 eV, 12% of their mean size (0.08 eV without RPBE)"}, "clean": {"rev-vdW-DF2": 0.66, "r²SCAN+rVV10": 0.87, "optB88-vdW": 0.67, "RPBE": 1.18}}, "top_above_the_free_molecule_eV": {"covered": {"rev-vdW-DF2": -5.32, "r²SCAN+rVV10": -5.49, "optB88-vdW": -5.11, "RPBE": -2.51, "range": "2.98 eV, 65% of their mean size (0.38 eV without RPBE)", "signs": "agree"}, "clean": {"rev-vdW-DF2": 0.03, "r²SCAN+rVV10": 0.19, "optB88-vdW": -0.08, "RPBE": 1.39}}, "rise_of_the_top_from_the_clean_face_eV": {"rev-vdW-DF2": -5.35, "r²SCAN+rVV10": -5.68, "optB88-vdW": -5.03, "RPBE": -3.9, "range": "1.78 eV, 36% of their mean size (0.65 eV without RPBE)", "signs": "agree"}, "rates": {"about": "By transition-state theory, at kT/h over the highest in free energy of the top and the two sides, with no tunnelling, diffusion or count of equivalent paths. Where two fragments meet, a constant is per site, and is to be multiplied by both coverages. The adsorbate's atoms vibrate harmonically on a rigid slab, with imaginary modes and those under 50 cm⁻¹ raised to that, which understates the entropy of what is loosely bound. They leave out the layer's own vibrations and the entropy of its arrangements. The products apart have no energy here, so no rise to them is counted.", "°C": [200, 300, 400], "forward": {"rev-vdW-DF2_zero_point_change_to_the_top_eV": -0.06, "rev-vdW-DF2_prefactor_over_the_top_at_300_°C_per_s": "6.9e+12", "log10_rate_constant_per_s": {"rev-vdW-DF2": [-2.9, -0.1, 1.8], "r²SCAN+rVV10": [-2.1, 0.5, 2.4], "optB88-vdW": [-2.9, -0.2, 1.8], "RPBE": [-1.1, 1.4, 3.1], "range": [1.8, 1.6, 1.3], "range_without_RPBE": [0.8, 0.7, 0.6]}}, "from_the_gas": {"about": "Of an ideal gas that is trapped at every collision, and then either leaves or takes this step, on 15 sites a nm².", "collisions_per_site_and_s_at_10_Pa": [5000.0, 4600.0, 4200.0], "log10_chance_per_collision": {"rev-vdW-DF2": [0.0, 0.0, 0.0], "r²SCAN+rVV10": [0.0, 0.0, 0.0], "optB88-vdW": [0.0, 0.0, 0.0], "RPBE": [0.0, 0.0, 0.0], "range": [0.0, 0.0, 0.0], "range_without_RPBE": [0.0, 0.0, 0.0]}}}, "in_rev-vdW-DF2": {"apart": {"Ru(C6H6)(chd)*": "Ru to 5 Ru; C to 1 Ru (×9); H to 1 Ru; C to 2 Ru"}, "along_the_path": {"before": {"eV_against_the_top_on_the_structures_mesh": -0.35, "parting_C20–H21_Å": 1.12, "bonded": "Ru to 5 Ru; C to 2 Ru (×2); H to 1 Ru; C to 1 Ru (×5)"}, "top": {"eV_against_the_top_on_the_structures_mesh": 0.0, "parting_C20–H21_Å": 1.55, "bonded": "Ru to 4 Ru; C to 2 Ru; H to 1 Ru; C to 1 Ru (×6)"}, "after": {"eV_against_the_top_on_the_structures_mesh": -0.79, "parting_C20–H21_Å": 2.81, "bonded": "Ru to 4 Ru; C to 2 Ru (×2); H to 1 Ru (×2); C to 1 Ru (×5)"}}, "at_the_top": {"bonds_to_the_slab_Å": {"Ru1–Ru(l)": [2.55, 2.74, 2.77, 2.99], "C14–Ru(l)": [2.11, 2.39], "H15–Ru(l)": [1.84], "C16–Ru(l)": [2.12], "C18–Ru(l)": [2.23], "C20–Ru(l)": [2.28], "C22–Ru(l)": [2.18], "C24–Ru(l)": [2.16], "C26–Ru(l)": [2.42]}, "own_bonds_Å": {"Ru1–C2": 2.38, "Ru1–C4": 2.12, "C2–C4": 1.43, "Ru1–C6": 2.23, "C4–C6": 1.44, "C6–C8": 1.51, "C8–C11": 1.53, "C2–C14": 1.48, "C11–C14": 1.53, "C14–H15": 1.19, "C16–C18": 1.46, "Ru1–C20": 2.06, "C18–C20": 1.45, "Ru1–H21": 1.63, "C20–C22": 1.47, "C22–C24": 1.47, "C16–C26": 1.45, "C24–C26": 1.43}, "bader_charge_e": -0.7, "bader_charges_e": {"Ru1": 0.3, "C2": -0.12, "C4": -0.1, "C6": -0.1, "C8": 0.04, "C11": 0.04, "C14": -0.19, "C16": -0.12, "C18": -0.12, "C20": -0.25, "C22": -0.11, "C24": -0.12, "C26": -0.11}, "work_function_eV": {"the_layer_alone": 5.03, "with_it": 4.1}, "moment_of_the_cell_μB": {"the_layer_alone": 4.89, "with_it": 0.37}, "wavenumbers_cm-1": "760i 56 83 96 107 126 139 161 190 219 249 272 299 314 346 355 387 455 484 515 517 522 554 592 605 618 720 739 749 789 791 807 818 826 841 859 863 872 880 888 930 949 956 964 987 1002 1053 1085 1110 1113 1140 1169 1200 1201 1266 1284 1295 1309 1316 1334 1363 1364 1382 1403 1407 1417 1450 1922 1997 2806 2861 2899 2920 3015 3024 3027 3035 3036 3042 3055 3073", "sum_of_the_atoms_moments_without_their_signs_μB": {"about": "Some moments are opposed, so a change in the cell's moment may be one of their order.", "the_layer_alone": 4.9, "with_it": 4.3}, "structure_Å": "Ru1 0.00 0.00 4.83; C2 -1.74 -1.43 5.59; H3 -1.54 -2.51 5.58; C4 -1.08 -0.61 6.55; H5 -0.44 -1.06 7.32; C6 -1.32 0.80 6.43; H7 -0.75 1.44 7.11; C8 -2.69 1.31 6.05; H9 -2.62 1.97 5.16; H10 -3.09 1.94 6.86; C11 -3.66 0.16 5.78; H12 -4.57 0.52 5.26; H13 -3.99 -0.28 6.75; C14 -2.98 -0.93 4.96; H15 -3.73 -1.86 4.93; C16 3.82 2.30 5.17; H17 4.79 2.13 5.65; C18 2.87 1.20 5.15; H19 3.21 0.24 5.55; C20 1.44 1.44 5.09; H21 1.04 0.29 6.05; C22 0.93 2.82 5.09; H23 -0.03 2.99 5.60; C24 1.89 3.93 5.16; H25 1.55 4.87 5.60; C26 3.29 3.65 5.17; H27 3.98 4.45 5.47; Ru(l) 2.16 0.46 3.17; Ru(l) 0.20 2.42 3.08; Ru(l) -2.16 -0.19 3.16; Ru(l) -0.03 -1.91 3.15; Ru(l) -3.85 -2.18 3.12; Ru(l) 4.18 2.30 3.09; Ru(l) 2.30 4.35 3.08"}}, "notes": ["Ru(C6H6)(chd)* is bound differently on the clean face (no bond to the slab), so the two faces' values are of unlike states.", "The two faces' tops are bound in unlike ways, so their difference includes a change of path."], "doubts": ["Some of these results are doubtful; see the notes after them."], "notes_on_the_results": {"doubts": ["Ru(C6H6)(chd)* moves distant atoms of the slab or the layer by up to 0.56 Å, so its energy may include a change of the face itself.", "Ru(C6H6)(chd)* has a moment in r²SCAN+rVV10 that differs from rev-vdW-DF2's by over 2 μB, so that energy may include the slab's own magnetism.", "Ru(C6H6)(chd)* has a ring that lies on the surface, and holds its Ru by only one carbon, so it's well on the way to splitting.", "On PET-MAD 16 of 112 starts of Ru(C6H6)(chd)* broke up, so it may split as it lands. Its state is only the lowest that stayed whole.", "The top had the program's warning on its electronic state: changed order.", "The layer alone has a moment in r²SCAN+rVV10 and RPBE that differs from rev-vdW-DF2's by over 2 μB, so that energy may include the slab's own magnetism."]}, "run_times": ["a search for a fragment's layers with the learned potential PET-MAD (164 atoms): 3,886 s on 16 vCPUs (AMD EPYC).", "anneals by molecular dynamics, and relaxations with a learned potential, and not DFT (162 atoms): 92 s on one shared H100.", "relaxations with a learned potential, and not DFT (162 atoms): 1 s on one shared H100.", "rev-vdW-DF2 relaxation of a slab in our DFT code, 4 runs (162 atoms): 983 to 1,103 s each on 16 vCPUs (AMD EPYC, Intel Xeon).", "rev-vdW-DF2 single point on a slab in our DFT code, with a search for lower electronic states, 3 runs (162 to 189 atoms): 1,925 to 6,547 s each on 32 vCPUs (AMD EPYC, Intel Xeon).", "a search for a fragment's poses with the learned potential PET-MAD (189 atoms): 1,897 s on 16 vCPUs (AMD EPYC).", "a search for a step's saddles with the learned potential PET-MAD, 2 runs (189 atoms): 1,792 to 2,078 s each on 16 vCPUs (AMD EPYC).", "rev-vdW-DF2 search for a saddle and its ends in our DFT code, with the learned potential PET-MAD choosing the steps, 3 runs (189 atoms): 8,806 to 16,570 s each on 16 vCPUs (Intel Xeon).", "r²SCAN+rVV10 single point on a slab in our DFT code, with a search for lower electronic states, 2 runs (162 to 189 atoms): 793 to 862 s each on 32 vCPUs (AMD EPYC).", "optB88-vdW single point on a slab in our DFT code, with a search for lower electronic states, 2 runs (162 to 189 atoms): 394 to 395 s each on 32 vCPUs (AMD EPYC).", "RPBE single point on a slab in our DFT code, with a search for lower electronic states, 2 runs (162 to 189 atoms): 288 to 394 s each on 32 vCPUs (AMD EPYC).", "rev-vdW-DF2 single point on a slab in our DFT code, with a search for lower electronic states (162 atoms): 804 s on 16 vCPUs (Intel Xeon).", "rev-vdW-DF2 force constants of an adsorbate by finite differences in our DFT code, 5 runs (189 atoms): 2,680 to 6,856 s each on 16 vCPUs (AMD EPYC, Intel Xeon)."]}